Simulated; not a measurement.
{"formula": "CdRuTeO6", "space_group": "P-31c", "property": "orbital make-up of the electronic states", "method": {"name": "r²SCAN, with Löwdin's projections of the states", "program": "our DFT code", "known_error": "In our tests on 61 crystals, our DFT code and VASP agreed within 0.05 eV on a centre and 1 point on a share nine times in ten, but another choice of orbitals often changes a share by 10 to 60% of itself, and typically moves a centre by 0.1 eV, or by 0.3 for an early metal's d and 0.7 for a metal's p."}, "notes": ["Our DFT code projects the states on free atoms' orbitals, made orthogonal by Löwdin's method, and our own script averages over energy, so counts and shares are approximate.", "A shell's centre is the mean energy of the middle 80% of its filled states, over all its element's atoms, and its marks are the means around their 10% and 90% points. Its count includes its share of the bonds, so a formally empty shell has one too.", "What a shell has below the lowest energy that is counted, as in the 2s bands of N, O and F, is left out, so its count can be short.", "In our tests against measurement (in arXiv:1505.05245 and arXiv:2007.11150), r²SCAN put the d states of Zn and Cd 1.6 to 3.2 eV too high.", "Energies are from the valence-band top, and states are counted down to −12 eV, or −17 for Cd 4d and Te 5s. A shell may have gaps between its marks, so its centre is a mean and needn't be a level. Weight in a distant band can pull a mark far out, and the centre too.", "The shares of the highest filled and the lowest empty state are means over any states that are degenerate with them. Those within 0.3 eV can differ, since a flatter band nearby can outweigh that state.", "The rest of the states lies in shells that aren't named, such as most elements' outer s, or in no orbital, as between the atoms. Most metals' empty p shells aren't projected on, so their neighbours' counts and shares take in part of that weight.", "These states are calculated without spin–orbit coupling, which would split Te 5p.", "The remaining notes are on the crystal's structure and ground state.", "The magnetic orders were compared without spin–orbit coupling, which is strong on Ru, and can change which is lowest.", "r²SCAN can choose the wrong magnetic order, or give one to a crystal that really has none."], "caution": "The crystal's structure or ground state is in some doubt; see the notes after the results.", "values": {"filled_shells": {"Cd 4d": {"electrons_per_atom": 9.9, "centre_eV": -7.6, "lower_mark_eV": -8.3, "upper_mark_eV": -5.8}, "Ru 4d": {"electrons_per_atom": 5.8, "centre_eV": -3.7, "lower_mark_eV": -7.3, "upper_mark_eV": -0.4}, "Te 5s": {"electrons_per_atom": 0.8, "centre_eV": -10.66, "lower_mark_eV": -11.3, "upper_mark_eV": -3.9}, "Te 5p": {"electrons_per_atom": 1.2, "centre_eV": -6.95, "lower_mark_eV": -8.3, "upper_mark_eV": -4.0}, "O 2p": {"electrons_per_atom": 5.0, "centre_eV": -4.29, "lower_mark_eV": -7.6, "upper_mark_eV": -2.1}}, "shares_within_0.3_eV_of_the_valence_band_top_percent": {"Ru 4d": 63, "O 2p": 29, "Te 5s": 4, "Te 5p": 1, "the rest": 3}, "shares_within_0.3_eV_of_the_conduction_band_bottom_percent": {"Ru 4d": 67, "O 2p": 26, "Te 5s": 2, "Te 5p": 1, "the rest": 3}, "shares_of_the_highest_filled_state_percent": {"Ru 4d": 60, "O 2p": 34, "Te 5s": 2, "Te 5p": 1, "the rest": 3}, "shares_of_the_lowest_empty_state_percent": {"Ru 4d": 70, "O 2p": 19, "Te 5s": 4, "Te 5p": 2, "the rest": 5}}, "structure": {"cell": {"a": 5.208, "c": 9.578}, "sites": [["Cd", "2b", 0, 0, 0], ["Ru", "2c", "1/3", "2/3", 0.25], ["Te", "2d", "2/3", "1/3", 0.25], ["O", "12i", 0.0054, 0.3674, 0.6394]], "relaxed_in": "r²SCAN", "starting_structure": "a calculated one from the Alexandria database"}, "ground_state": {"method": "r²SCAN", "program": "our DFT code", "energy_above_hull_meV_per_atom": 14, "magnetic_order": "antiferromagnetic"}, "notes_on_the_results": {"notes": ["The remaining notes are on the crystal's structure and ground state.", "A distortion to a lower symmetry strains the crystal by up to 1.1% and shifts atoms by up to 0.04 Å, which is averaged out in the structure that is given.", "Without a U, the gap in r²SCAN of a compound with moments on an open d shell can be several times too narrow."]}, "run_times": {"this_property": ["Our DFT code, r²SCAN single point with density of states (36 atoms, 72 k-points, 462-point k-mesh for the density of states, spin-polarised): 19 min on 16 vCPUs (Intel Xeon)."]}}